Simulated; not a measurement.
{"molecule": "AsH2Et", "what": "The cross section and rate for the ionisation of ethylarsine by electrons, with its polarisability, in the gas", "formula": "C2H7As", "ligands": {"Et": "ethyl"}, "about": "Each species is calculated as one molecule in vacuum, in its lowest form found. Molecules are chosen to fill series, and some have never been made.", "series": ["The ions of MH2Et, in the gas", "The ions of AsH2X, in the gas", "The ions of AsHₙEt, in the gas", "The ions of AsH₃₋ₙEtₙ, in the gas"], "method": {"structure": "The lowest form found of the neutral, a singlet, from starts that the learned potential OrbMol-v2 proposed. It was relaxed in ωB97X-D3(BJ), in PySCF.", "cross_section": "The binary-encounter-Bethe (BEB) model of Kim and Rudd (Phys. Rev. A 50, 3954), a formula with no fitted constant, on the binding and kinetic energies of Hartree–Fock orbitals from PySCF 2.15.1. Those are in def2-TZVP. The level with the largest share (96%) of the orbital that ωB97X-D3(BJ)'s ion lacks is moved to ωB97M-V's vertical ionisation energy, as is any that lies above that, and the others keep Hartree–Fock's energies, which are often too deep. The rates depend strongly on those levels, so they're rougher than the peak. It's the total over all the ions that a collision gives, but leaves out excitation followed by autoionisation. Orbitals of like energies are listed together. Atoms beyond Ne have that basis uncontracted, and SBKJC core potentials, after Huo and Kim (Chem. Phys. Lett. 319, 576). Ionisation from those cores is left out.", "on_G₀W₀'s_levels": "The same sum, on ωB97X-D3(BJ)'s orbitals in that basis, with their binding energies from PySCF's G₀W₀ (density-fitted, by analytic continuation), and with no level moved. Each estimates a band of the photoelectron spectrum, without spin–orbit coupling, though beyond about 20 eV a real band often breaks up into satellites. Levels that DFT puts deeper than 40 eV only keep DFT's energies, and are marked so. A level's make-up is Löwdin's, in the free atoms' orbitals.", "dipole_and_polarisability": "ωB97M-V without its VV10 term, in PySCF, with all electrons in x2c-TZVPPall and diffuse functions. The polarisability is the electronic part alone, from the dipole in small static fields."}, "checks_against_measurements": ["On 13 measured peak cross sections of main-group molecules (etchants, CO2 and halides of Si, Ga, Ge and Sn), BEB on Hartree–Fock's levels is off by a mean of 1.54 Å² (20.6%), and it misses the limits that were set beforehand (20% in values, 50% in their differences, and 85% of those with the right sign). Its mean signed error is -9.8%, and its largest is 3.71 Å². Its differences between related molecules are 38% off, and 10 of the 11 that are clearly not zero have the right sign. On those 13, BEB on G₀W₀'s levels is off by 22.7%, and misses the limits too. On 7 more (alcohols, oxides of nitrogen and C2H2), which are too few to judge, the two are off by 12.5% and 20.6%, or 16.1% and 19.5% with a rough value for SiMe4.", "The rates, and the cross sections away from the peak, aren't checked.", "On 240 measured photoelectron bands up to 20 eV, of 50 small closed-shell molecules with no metal (matched in order), G₀W₀ is off by a mean of 0.24 eV (1.6%) and at most 1.0 eV, which passes the limit of 3% that was set beforehand. On 58 measured first bands of closed shells, many with heavy atoms, G₀W₀ is off by a mean of 0.15 eV (1.3%) and at most 0.5 eV, which passes the limit of 3% that was set beforehand. Radicals' aren't checked.", "On 16 measured polarisabilities (of hydrides, halides, three metallocenes and OsO4), ωB97M-V is off by a mean of 0.31 Å³ (3.6%), which passes the limit of 6% that was set beforehand, as do its trends. It had no case like this one, so this counts as unchecked."], "vertical_ionisation_energy_eV": {"ωB97M-V": 9.38, "PBE0-D3(BJ)": 9.3, "r²SCAN-D4": 9.27, "B2GP-PLYP-D3(BJ)": 9.35, "CCSD(T)": 9.44}, "Hartree–Fock_orbitals_[binding_eV,kinetic_eV,electrons]": [[9.6, 17.5, 2, "moved to the ionisation energy"], [11.9, 22.7, 2], [12.8, 18.3, 2], [13.8, 25.7, 2], [14.4, 30.5, 2], [15.6, 25.5, 2], [16.8, 23.3, 2], [21.1, 19.4, 2], [23.7, 26.5, 2], [28.1, 32.8, 2], [305.5, 435.9, 4]], "BEB_cross_section_Å²": {"10 eV": 0.132, "12 eV": 0.572, "15 eV": 1.76, "20 eV": 4.19, "30 eV": 7.51, "50 eV": 9.95, "70 eV": 10.3, "100 eV": 9.73, "200 eV": 7.42, "500 eV": 4.21, "1000 eV": 2.52}, "its_peak": {"eV": 66, "Å²": 10.3}, "BEB_rate_coefficient_for_Maxwellian_electrons_m³_per_s": {"kT = 2 eV": {"value": 3.2e-16, "with_the_methods'_highest_and_lowest_ionisation_energies": [3.1e-16, 3.4e-16]}, "kT = 3 eV": {"value": 2.5e-15, "with_the_methods'_highest_and_lowest_ionisation_energies": [2.4e-15, 2.5e-15]}, "kT = 5 eV": {"value": 1.5e-14, "with_the_methods'_highest_and_lowest_ionisation_energies": [1.5e-14, 1.6e-14]}, "kT = 10 eV": {"value": 7.6e-14, "with_the_methods'_highest_and_lowest_ionisation_energies": [7.6e-14, 7.7e-14]}}, "on_G₀W₀'s_levels": {"G₀W₀_levels_[binding_eV,kinetic_eV,electrons,make-up]": [[9.5, 18.5, 2, "66% As 4p"], [11.5, 23.3, 2, "37% C 2p, 30% H 1s"], [12.3, 20.8, 2, "57% H 1s, 24% As 4p"], [13.1, 24.2, 2, "44% H 1s, 38% C 2p"], [13.5, 30.6, 2, "71% C 2p"], [14.7, 25.9, 2, "61% C 2p, 29% H 1s"], [15.8, 23.4, 2, "61% C 2p, 30% H 1s"], [19.2, 23.6, 2, "35% H 1s, 24% As 4s"], [21.1, 24.2, 2, "29% H 1s, 28% As 4s"], [24.5, 32.7, 2, "57% C 2s, 28% H 1s"], [279.6, 435.5, 4, "99% C 1s", "DFT's"]], "BEB_cross_section_Å²": {"10 eV": 0.0992, "12 eV": 0.561, "15 eV": 1.96, "20 eV": 4.63, "30 eV": 8.27, "50 eV": 10.8, "70 eV": 11.1, "100 eV": 10.5, "200 eV": 7.93, "500 eV": 4.49, "1000 eV": 2.68}, "its_peak": {"eV": 65, "Å²": 11.1}, "BEB_rate_coefficient_for_Maxwellian_electrons_m³_per_s": {"kT = 2 eV": 3.3e-16, "kT = 3 eV": 2.6e-15, "kT = 5 eV": 1.7e-14, "kT = 10 eV": 8.4e-14}, "agreement": "Its first level, at 9.50 eV, is 1% above ωB97M-V's vertical ionisation energy. Its peak is 8% above that on Hartree–Fock's levels, and its rate at kT = 3 eV is 7% above theirs."}, "in_ωB97M-V": {"dipole_moment_D": 0.99, "mean_polarisability_Å³": 8.93}, "atoms_in_ωB97X-D3(BJ)_Å": "As 0.000 0.000 0.000; H 0.262 -1.497 0.030; H -1.252 -0.171 -0.844; C -2.000 -1.004 1.936; C -0.941 0.071 1.727; H -1.561 -2.003 1.875; H -2.779 -0.939 1.172; H -2.479 -0.904 2.915; H -1.376 1.071 1.798; H -0.167 0.014 2.498", "run_times": ["ωB97X-D3(BJ) relaxations of a neutral species, with its vibrations, and its single points in four functionals and with spin–orbit coupling, and its ions at that structure, its Hartree–Fock orbitals and its dipole in small fields, in PySCF (10 atoms): 370 s on 4 vCPUs (AMD EPYC).", "ωB97X-D3(BJ) single points of a neutral and its cation, with the neutral's Hartree–Fock orbitals and G0W0 levels, in PySCF (10 atoms): 32 s on 4 vCPUs (AMD EPYC)."]}